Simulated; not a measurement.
{"formula": "Au5SiSb", "space_group": "P4/mmm", "property": "electric field gradients and quadrupole couplings", "method": {"name": "r²SCAN", "program": "dft", "known_error": "In our tests on 74 crystals, 83 quadrupole couplings of various elements lay typically 10% from the measured ones, and within 25% four times in five, though small ones can be far off."}, "notes": ["Spin–orbit coupling is left out, which can move the gradients at and beside Au and Sb. In our tests it moved some heavy elements' by next to nothing, and Bi's in Bi₂Se₃ by over half."], "caution": "Some of these results are doubtful; see the notes after them.", "structure": {"cell": {"a": 4.328, "c": 7.029}, "sites": [["Au", "1a", 0, 0, 0], ["Au", "4i", 0, 0.5, 0.2985], ["Si", "1b", 0, 0, 0.5], ["Sb", "1c", 0.5, 0.5, 0]], "relaxed_in": "r²SCAN", "starting_structure": "a calculated one from the Alexandria database"}, "values": {"sites": null}, "ground_state": {"method": "r²SCAN", "program": "dft", "energy_above_hull_meV_per_atom": 83, "magnetic_order": "none"}, "notes_on_the_results": {"notes": ["The gradients are for atoms at rest. Vzz is the tensor's principal value of largest size, in 10²¹ V/m², and η its asymmetry. C_Q is the size of eQVzz/h, for ¹⁹⁷Au, which has spin 3/2 and Q = +547 mb (Stone, IAEA, INDC(NDS)-0833, 2021). A site's number counts its element's sites in the structure's order. None is given as a value, since a gradient at Au didn't settle.", "The gradient at Au1 didn't settle, since its Vzz of about −1.00 changes by 0.40 on a coarser mesh of k-points.", "At Au2, Vzz = +6.76 at right angles to c and η = 0.08, so ¹⁹⁷Au has C_Q = 89.4 MHz and its NQR line at 44.8 MHz.", "By Löwdin's projections, Au2's d orbitals hold 9.68 electrons, and dxy + dx²−y² − (dxz + dyz)/2 − dz² is −0.11, with z along the axis of Vzz. These counts move charge from anions to cations, so they compare only between sites with like neighbours, and to about 0.03 electron. A positive imbalance makes Vzz more positive, but uneven p orbitals, which aren't counted, often outweigh it.", "Vzz at other sites: Si +2.07, Sb −4.73.", "At another element's site that isn't called unsure, a coarser mesh of k-points may change the gradient by up to a quarter, or by 0.04 × 10²¹ V/m² where it is small."]}, "run_times": {"this_property": ["r²SCAN single point with electric field gradients (7 atoms, 3,072 k-points, 800 eV cutoff): 27 s on 16 vCPUs (AMD EPYC).", "r²SCAN single point with electric field gradients (7 atoms, 1,440 k-points, 800 eV cutoff): 42 s on 4 vCPUs (AMD EPYC).", "r²SCAN single point (7 atoms, 640 k-points): 18 s on 4 vCPUs (AMD EPYC).", "Together these used 11 vCPU-minutes."]}}